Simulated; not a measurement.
{"formula": "Ba2Cu3ZnF14", "space_group": "C2/c", "property": "orbital make-up of the electronic states", "method": {"name": "r²SCAN, with Löwdin's projections of the states", "program": "our DFT code", "known_error": "In our tests on 61 crystals, our DFT code and VASP agreed within 0.05 eV on a centre and 1 point on a share nine times in ten, but another choice of orbitals often changes a share by 10 to 60% of itself, and typically moves a centre by 0.1 eV, or by 0.3 for an early metal's d and 0.7 for a metal's p."}, "notes": ["Our DFT code projects the states on free atoms' orbitals, made orthogonal by Löwdin's method, and our own script averages over energy, so counts and shares are approximate.", "A shell's centre is the mean energy of the middle 80% of its filled states, over all its element's atoms, and its marks are the means around their 10% and 90% points. Its count includes its share of the bonds, so a formally empty shell has one too.", "What a shell has below the lowest energy that is counted, as in the 2s bands of N, O and F, is left out, so its count can be short.", "In our tests against measurement (in arXiv:1505.05245 and arXiv:2007.11150), r²SCAN put the d states of Zn and Cd 1.6 to 3.2 eV too high.", "Energies are from the valence-band top, and states are counted down to −12 eV, or −17 for Ba 5p and Zn 3d. A shell may have gaps between its marks, so its centre is a mean and needn't be a level. Weight in a distant band can pull a mark far out, and the centre too.", "The shares of the highest filled and the lowest empty state are means over any states that are degenerate with them. Those within 0.3 eV can differ, since a flatter band nearby can outweigh that state.", "The rest of the states lies in shells that aren't named, such as most elements' outer s, or in no orbital, as between the atoms. Most metals' empty p shells aren't projected on, so their neighbours' counts and shares take in part of that weight.", "The empty d shell of Ba is projected on for the shares, and not for the counts.", "The d shell of Ba is wide enough to take in part of the neighbours' states, so its weight in the filled states can be too high.", "These states are calculated without spin–orbit coupling, which would split Ba 5p.", "The remaining notes are on the crystal's structure and ground state.", "r²SCAN can choose the wrong magnetic order, or give one to a crystal that really has none."], "caution": "The crystal's structure or ground state is in some doubt; see the notes after the results.", "structure": {"cell": {"a": 13.663, "b": 5.187, "c": 14.285, "beta": 91.36}, "sites": [["Ba", "8f", 0.1904, 0.4431, 0.1195], ["Cu", "4a", 0, 0, 0], ["Cu", "8f", 0.1166, 0.491, 0.3734], ["Zn", "4e", 0, 0.9407, 0.25], ["F", "8f", 0.0085, 0.3989, 0.6631], ["F", "8f", 0.0538, 0.0564, 0.1225], ["F", "8f", 0.0755, 0.305, 0.4815], ["F", "8f", 0.1142, 0.1956, 0.292], ["F", "8f", 0.1236, 0.2113, 0.954], ["F", "8f", 0.1664, 0.2998, 0.7768], ["F", "8f", 0.2455, 0.4261, 0.4151]], "relaxed_in": "r²SCAN", "starting_structure": "a calculated one from the Materials Project"}, "values": {"filled_shells": {"Ba 5p": {"electrons_per_atom": 6.0, "centre_eV": -10.28, "lower_mark_eV": -10.4, "upper_mark_eV": -9.0}, "Cu 3d": {"electrons_per_atom": 8.8, "centre_eV": -3.72, "lower_mark_eV": -6.3, "upper_mark_eV": -1.4}, "Zn 3d": {"electrons_per_atom": 10.0, "centre_eV": -4.48, "lower_mark_eV": -5.6, "upper_mark_eV": -2.6}, "F 2p": {"electrons_per_atom": 5.7, "centre_eV": -3.59, "lower_mark_eV": -5.8, "upper_mark_eV": -2.0}}, "shares_within_0.3_eV_of_the_valence_band_top_percent": {"Cu 3d": 71, "F 2p": 25, "the rest": 3}, "shares_within_0.3_eV_of_the_conduction_band_bottom_percent": {"Cu 3d": 60, "F 2p": 37, "the rest": 2}, "shares_of_the_highest_filled_state_percent": {"Cu 3d": 71, "F 2p": 25, "the rest": 3}, "shares_of_the_lowest_empty_state_percent": {"Cu 3d": 60, "F 2p": 37, "the rest": 3}}, "ground_state": {"method": "r²SCAN", "program": "our DFT code", "energy_above_hull_meV_per_atom": 19, "magnetic_order": "antiferromagnetic"}, "notes_on_the_results": {"notes": ["The highest energy at which Ba 5p holds most of the states is −10.11 eV, and the next band begins 3.05 eV above that.", "The remaining notes are on the crystal's structure and ground state.", "Started from a learned potential's guess instead, DFT relaxes the crystal into another form, with space group C2/c and 12.95 Å³ per atom, which is 4 meV per atom lower.", "Without a U, the gap in r²SCAN of a compound with moments on an open d shell can be several times too narrow."]}, "run_times": {"this_property": ["Our DFT code, r²SCAN single point with density of states, 2 runs (80 atoms, 45 k-points, 192-point k-mesh for the density of states, spin-polarised): 15 min each on 16 vCPUs (AMD EPYC).", "Of these, the runs added for the analysis of the shells (methods run: r²SCAN) used 4.0 vCPU-hours.", "Of these, the runs added for the analysis of the band edges (methods run: r²SCAN) used 4.1 vCPU-hours.", "A calculation may also rest on runs that weren't added for it."]}}